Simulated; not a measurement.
{"formula": "Ca2SnRuO6", "space_group": "P2_1/c", "property": "Mössbauer parameters", "of": {"nucleus": "99Ru"}, "method": {"name": "r²SCAN", "program": "dft", "known_error": "In our tests its isomer shifts missed 11 measured ones by 0.06 mm/s on average, of a range of 1.9."}, "notes": ["The parameters are for atoms at rest. Velocities are for the γ ray of 89.4 keV. The coupling is eQVzz, for the excited level's tabulated quadrupole moment Q of +231 mb (Stone, IAEA, INDC(NDS)-0833, 2021).", "The hyperfine field rests on the calculated magnetic order, leaves out its orbital and dipolar parts, which can be as large, and isn't given as a value. In our tests on two oxides, with parallel spins, it was 0.9 and 2.9 times the measured one.", "The isomer shift is against Ru metal, from the density at the nucleus by a straight line that is fitted to the measured shifts of 11 sites. Four of those are complex ions, which we calculated in salts of our own choice. We haven't compared this nucleus's calculated couplings with measured ones.", "Spin–orbit coupling is left out, which can move the gradients at and beside Sn. In our tests it moved some heavy elements' by next to nothing, and Bi's in Bi₂Se₃ by over half.", "The gradients are those of the magnetic state, whose order, uneven filling of the orbitals or slight distortion can give a site a gradient or an asymmetry that the structure's symmetry forbids.", "The gradient at Ru depends on how its open d shell is filled, which spin–orbit coupling, left out here, can change. In our tests on four salts of Fe with nearly degenerate d orbitals, the splittings were mostly 1.6 to 3 times too large.", "The remaining notes are on the crystal's structure and ground state.", "The magnetic orders were compared without spin–orbit coupling, which is strong on Ru, and can change which is lowest.", "r²SCAN can choose the wrong magnetic order, or give one to a crystal that really has none."], "caution": "The crystal's structure or ground state is in some doubt; see the notes after the results.", "values": {"sites": {"Ru": {"isomer_shift_mm_per_s": -0.31, "quadrupole_coupling_mm_per_s": 1.3, "Vzz_1e21_V_per_m2": 16.7, "asymmetry": 0.05, "Vzz_axis": "at 13° to its shortest bond (to O)", "contact_hyperfine_field_T": null}}}, "structure": {"cell": {"a": 5.424, "b": 5.639, "c": 9.441, "beta": 124.23}, "sites": [["Ca", "4e", 0.2655, 0.0562, 0.7504], ["Sn", "2a", 0, 0, 0], ["Ru", "2d", 0.5, 0, 0.5], ["O", "4e", 0.1494, 0.0385, 0.2521], ["O", "4e", 0.2583, 0.6965, 0.0499], ["O", "4e", 0.3586, 0.2035, 0.0559]], "relaxed_in": "r²SCAN", "starting_structure": "a calculated one from the Alexandria database"}, "ground_state": {"method": "r²SCAN", "program": "dft", "energy_above_hull_meV_per_atom": 39, "magnetic_order": "antiferromagnetic"}, "notes_on_the_results": {"notes": ["At Ru the calculation gives a contact hyperfine field of size 37.0 T.", "By Löwdin's projections, Ru's d orbitals hold 6.17 electrons, and dxy + dx²−y² − (dxz + dyz)/2 − dz² is +0.60, with z along the axis of Vzz. These counts move charge from anions to cations, so they compare only between sites with like neighbours, and to about 0.03 electron. A positive imbalance makes Vzz more positive, but uneven p orbitals, which aren't counted, often outweigh it.", "The remaining notes are on the crystal's structure and ground state.", "Without a U, the gap in r²SCAN of a compound with moments on an open d shell can be several times too narrow."]}, "run_times": {"this_property": ["r²SCAN single point with electric field gradients (20 atoms, 160 k-points, spin-polarised): 49 s on 16 vCPUs (AMD EPYC).", "r²SCAN single point (20 atoms, 160 k-points, spin-polarised): 64 s on 16 vCPUs (AMD EPYC).", "Together these used 30 vCPU-minutes."]}}